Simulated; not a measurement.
{"formula": "Mn5Si3", "space_group": "P6_3/mcm", "property": "surface energy and work function", "of": {"face": "(1 0 -1 1)", "termination": "half a plane of Mn, with MnSi at 0.57 Å, MnSi at 0.91 Å, MnSi at 1.26 Å, 2 Mn at 1.86 Å and MnSi at 2.45 Å beneath it as cut"}, "method": {"name": "r²SCAN on a slab", "program": "dft", "known_error": "In our r²SCAN tests on four faces of Fe and Ni, work functions were 0.25 to 1.0 eV too low, and Fe's mean surface energy matched measurement; other magnets' are untested."}, "notes": ["The slab was started in the crystal's magnetic order, and no other was tried at the face.", "The surface stress is rough: in our test on one face of a metal, it went from 0.8 to 1.9 N/m with the mesh and the thickness.", "The moments are sizes, for each element's outermost atoms, however deep those lie. Each is within a sphere whose radius is about 0.4 of its atom's shortest bond, so a change in that bond at the face changes the value by that alone.", "The cut leaves half of one plane on each side, and a face that ends in a whole plane can have very different values.", "The cut breaks 33.5 Mn–Mn (2.41 to 2.95 Å) and 33.5 Mn–Si (2.43 to 2.65 Å) bonds per nm², for the two new faces together.", "The slab is bare and stoichiometric. A learned potential (PET-OMat) chose its cut and starting positions, from which r²SCAN relaxed it. A reconstruction may have been missed, and no other thickness was tried.", "The remaining notes are on the crystal's structure and ground state.", "r²SCAN can give a metal moments that are too large, or that the real one lacks, and can choose the wrong order.", "r²SCAN's large moments on Mn made several metals' volumes over 5% too large in our tests."], "structure": {"cell": {"a": 6.961, "c": 4.822}, "sites": [["Mn", "4d", "1/3", "2/3", 0], ["Mn", "6g", 0.2428, 0, 0.25], ["Si", "6g", 0.5999, 0, 0.25]], "relaxed_in": "r²SCAN", "starting_structure": "a measured one from the Crystallography Open Database", "slab": {"atoms": 48, "thickness_A": 11.3, "surface_cell": {"a": 6.96, "b": 8.47, "gamma": 65.7}}}, "values": {"surface_energy_J_per_m2": 1.94, "work_function_eV": 4.09, "tensile_surface_stress_averaged_over_directions_N_per_m": 1.1, "outer_atoms_move_out_from_slab_middle_A": {"Mn": -0.28}, "moment_within_spheres_of_topmost_atoms_μB": {"Mn": 3.93}, "their_moment_within_spheres_in_the_crystal_μB": {"Mn": 3.25}}, "ground_state": {"method": "r²SCAN", "program": "dft", "energy_above_hull_meV_per_atom": 0, "magnetic_order": "ferromagnetic"}, "notes_on_the_results": {"notes": ["Another cut of this face gives 1.9 J/m², as the mean of its two sides."]}, "run_times": {"this_property": ["The learned potential PET-OMat, first guess at the structure, which DFT may not use (16 atoms): 7 s on 4 vCPUs (AMD EPYC).", "The learned potential PET-OMat, screening and relaxations of candidate slabs, 3 runs (at most 96 atoms): from 45 s (1 face) to 2.0 min (11 faces) on 16 vCPUs (Intel Xeon), summing to 3.8 min.", "r²SCAN relaxation in a fixed cell, 5 runs (spin-polarised, cell with vacuum): from 4.8 min (32 atoms, 48 k-points, 4 steps) to 40 min (48 atoms, 30 k-points, 13 steps) on 16 vCPUs (AMD EPYC), summing to 98 min.", "r²SCAN single point, 8 runs (spin-polarised): from 43 s (16 atoms, 896 k-points) to 27 min (48 atoms, 56 k-points, cell with vacuum) on 16 vCPUs (AMD EPYC), summing to 55 min.", "Together these used 42 vCPU-hours.", "These runs were for 5 cuts of its faces together."]}}